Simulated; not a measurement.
{"formula": "Sr3RuO6", "space_group": "P2_1/c", "property": "plasma frequency and Fermi velocity", "method": {"name": "r²SCAN", "program": "The DFT code and BoltzTraP2 26.3.1", "known_error": "In our tests on 28 metals, its plasma frequencies missed the measured ones by 13% in the median and were mostly too high, most of all in the magnets Fe and FeSn, at 1.7 and 2.6 times the measured."}, "notes": ["BoltzTraP2 interpolated the bands from 534 irreducible k-points. The sums over the Fermi surface are at 300 K, without spin–orbit coupling. The plasma frequency is Drude's, unscreened. All electrons are taken to have one mean free path λ, which isn't calculated. Correlations that make electrons heavier are left out.", "These are the figures of the magnetic order that is given, and can change much with that order.", "The remaining notes are on the crystal's structure and ground state.", "Without a U, r²SCAN can turn an insulating oxide or halide with moments into a metal.", "r²SCAN can give a metal moments that are too large, or that the real one lacks, and can choose the wrong order."], "caution": "The crystal's structure or ground state is in some doubt; see the notes after the results.", "structure": {"cell": {"a": 5.813, "b": 6.035, "c": 10.092, "beta": 124.73}, "sites": [["Sr", "2a", 0, 0, 0], ["Sr", "4e", 0.2643, 0.0551, 0.7475], ["Ru", "2d", 0.5, 0, 0.5], ["O", "4e", 0.1832, 0.0386, 0.2824], ["O", "4e", 0.2809, 0.6779, 0.0491], ["O", "4e", 0.3927, 0.2372, 0.06]], "relaxed_in": "r²SCAN", "starting_structure": "a calculated one from the Open Quantum Materials Database"}, "values": {"plasma_frequency_eV": 0.43, "rms_fermi_velocity_1e5_m_per_s": 0.6, "resistivity_times_mean_free_path_1e-16_ohm_m2": 175, "lowest_plasma_frequency_eV": 0.37, "highest_plasma_frequency_eV": 0.48, "resistivity_times_mean_free_path_along_best_axis_1e-16_ohm_m2": 149, "resistivity_times_mean_free_path_along_worst_axis_1e-16_ohm_m2": 239, "spin_polarisation_of_current_percent": 100}, "ground_state": {"method": "r²SCAN", "program": "dft", "energy_above_hull_meV_per_atom": 25, "magnetic_order": "ferromagnetic", "kind_of_order_is_decided_in_this_method": false}, "notes_on_the_results": {"notes": ["The plasma frequency is 0.48 eV along b, 0.45 at 4° from the normal to the bc plane and 0.37 at 4° from c, with a root mean square of 0.43.", "The resistivity times λ is 149 × 10⁻¹⁶ Ω m² along b, 159 at 5° from the normal to the bc plane and 239 at 5° from c, with a harmonic mean of 175.", "The mean plasma frequency is 0.43 eV for the majority spin and 0.00 eV for the minority spin, which add in squares. In these sums the two spins have 0.29 and 0.00 states per eV and atom. With one relaxation time, the current's spin polarisation is 100%, in favour of the majority spin.", "The remaining notes are on the crystal's structure and ground state.", "The crystal lies 25 meV per atom above another structure of this formula, one built by analogy with a form of Sr₃WO₆, in space group P1.", "The magnetic order is undecided, since the lowest states are too close to rank with confidence.", "The ground state leaves out spin–orbit coupling, which is strong on Ru, and can change or remove the moments, and with them the order and any gap."]}, "run_times": {"this_property": ["r²SCAN single point with band energies, 5 runs (20 atoms, 300 k-points, spin-polarised): from 43 s (bands at 78 k-points) to 79 s (bands at 320 k-points) on 16 vCPUs (AMD EPYC), summing to 5.3 min.", "BoltzTraP2, band interpolation and Boltzmann transport, 3 runs (20 atoms, 6 bands): from 3 s (78 irreducible k-points) to 4 s (534 irreducible k-points) on 4 vCPUs (AMD EPYC), summing to 10 s.", "Together these used 86 vCPU-minutes."]}}